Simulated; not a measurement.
{"formula": "BaCaMg2Rh", "space_group": "P4/mmm", "property": "plasma frequency and Fermi velocity", "method": {"name": "r²SCAN", "program": "The DFT code and BoltzTraP2 26.3.1", "known_error": "In our tests on 28 metals, its plasma frequencies missed the measured ones by 13% in the median and were mostly too high, most of all in the magnets Fe and FeSn, at 1.7 and 2.6 times the measured."}, "notes": ["BoltzTraP2 interpolated the bands from 855 irreducible k-points. The sums over the Fermi surface are at 300 K, without spin–orbit coupling, averaged over magnetic domains. The plasma frequency is Drude's, unscreened. All electrons are taken to have one mean free path λ, which isn't calculated. Correlations that make electrons heavier are left out.", "These are the figures of the magnetic order that is given, and can change much with that order."], "caution": "The crystal's structure or ground state is in some doubt; see the notes after the results.", "structure": {"cell": {"a": 5.264, "c": 5.339}, "sites": [["Ba", "1a", 0, 0, 0], ["Ca", "1c", 0.5, 0.5, 0], ["Mg", "2e", 0, 0.5, 0.5], ["Rh", "1d", 0.5, 0.5, 0.5]], "relaxed_in": "r²SCAN", "starting_structure": "a calculated one from the Alexandria database"}, "values": {"plasma_frequency_eV": 3.5, "rms_fermi_velocity_1e5_m_per_s": 4.98, "resistivity_times_mean_free_path_1e-16_ohm_m2": 20.9, "lowest_plasma_frequency_eV": 3.48, "highest_plasma_frequency_eV": 3.54, "resistivity_times_mean_free_path_along_best_axis_1e-16_ohm_m2": 19.3, "resistivity_times_mean_free_path_along_worst_axis_1e-16_ohm_m2": 21.8}, "ground_state": {"method": "r²SCAN", "program": "dft", "energy_above_hull_meV_per_atom": 65, "magnetic_order": "antiferromagnetic"}, "notes_on_the_results": {"notes": ["The plasma frequency is 3.48 eV in the ab plane and 3.54 along c, with a root mean square of 3.50. On their own k-mesh, these sums have 0.56 states per eV and atom at the Fermi level.", "The resistivity times λ is 21.8 × 10⁻¹⁶ Ω m² in the ab plane and 19.3 along c, with a harmonic mean of 20.9.", "The remaining notes are on the crystal's structure and ground state.", "Only some starts reach its moments, and DFT often gives such a metal moments that the real one lacks, so this one's may not be real."]}, "run_times": {"this_property": ["r²SCAN single point with band energies, 7 runs (10 atoms, 320 k-points, spin-polarised): from 29 s (bands at 132 k-points) to 70 s (bands at 855 k-points) on 16 vCPUs (AMD EPYC), summing to 5.1 min.", "BoltzTraP2, band interpolation and Boltzmann transport, 4 runs (10 atoms, 14 bands): from 7 s (56 irreducible k-points) to 14 s (855 irreducible k-points) on 4 vCPUs (AMD EPYC), summing to 36 s.", "Together these used 83 vCPU-minutes."]}}